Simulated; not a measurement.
{"formula": "Cu2MgSiS4", "space_group": "Pmn2_1", "property": "barrier to an ion's migration", "of": {"ion": "Cu", "charge": 1, "mechanism": "interstitial", "path": "the easiest"}, "method": {"name": "HSE06 in a supercell, on paths from nudged elastic bands in the learned potential PET-MAD", "program": "The DFT code, with UPET 0.3.1 and ASE 3.30 for the paths", "known_error": "In our tests on 21 barriers of charged defects in insulators, nearly all of them vacancies, HSE06 missed the measured one by 0.16 eV on average and was too low in 17, where r²SCAN missed by 0.13 eV."}, "notes": ["The barrier is the least energy, above the lowest form of one isolated interstitial, at which the hops that were found join into an endless path. The energy to make the interstitial, its binding to other defects, and zero-point motion are left out.", "The supercell has 64 atoms and repeats every 11.7 Å, with the crystal's lattice held. The interstitial is made by adding Cu⁺, against a uniform background charge, so no polaron goes with it. The lattice is r²SCAN's, and HSE06's own could give another barrier. The potential has no notion of charge, so its own energies may be those of another charge.", "The potential's own figures, the hops' lengths and the size corrections come from structures that the learned potential PET-MAD relaxed and DFT didn't. The potential was trained on r²SCAN, and has no notion of charge.", "Each energy has its own size correction, for the strain between the defect and its periodic copies, which the potential finds in a cell of 256 atoms.", "HSE06 samples the supercell's whole zone with one special k-point.", "The limiting hop is that of DFT's path, and needn't be the one that sets the potential's own barrier.", "The search follows a limited number of forms and hops, and can miss a lower path.", "Fixed settings of the search for hops, unless a run says otherwise: BFGS relaxes the defect's forms to 0.015 eV/Å or for 150 steps, whichever comes first. Each hop is first relaxed halfway along, in up to 5 of the roomiest ways past the atoms in between. Only hops that may bear on a barrier, and a few more, get a band, by one of those ways. Another way gets one only if its middle lies below that band's top, so a lower way can be missed. A band starts with 5 to 9 images between its ends, and has springs of 1 eV/Å² and the improved tangent. FIRE moves it to 0.3 eV/Å or for 25 steps, and then, with its top image climbing and looser limits for the others, to 0.04 eV/Å or for 80 steps. A band that passes a resting place is split there. A top image that hasn't settled is then moved on its own, by BFGS. A hop is given up if its ends relax to other places, if over 0.12 eV/Å is left on its top image, or if an atom jumps over 2.2 Å between images. In a larger cell BFGS relaxes each form and saddle to 0.01 eV/Å or for 110 steps, with a saddle kept from moving along its band. Any band still running 120 minutes into the search is stopped, and so is any relaxation at 180 minutes.", "Fixed settings of DFT's correction of a hop: it takes up to 10 quasi-Newton steps, which start from the potential's force constants and move no atom over 0.2 Å. They end once the next is predicted to change the energy by under 0.02 eV, or 0.06 after the last that is allowed, and that change is added. A saddle whose first forces reach 0.15 eV/Å (rms) is also tested by a step off it, if any step is left. HSE06 takes its own such steps after the semilocal functional's, from that one's geometry and force constants wherever it has settled the cell.", "The remaining notes are on the crystal's structure and ground state.", "r²SCAN puts Cu's and Ag's filled d levels too high, so such a compound's gap is typically 0.6 to 1.1 eV too narrow, and can close."], "caution": "Some of these results are doubtful; see the notes after them.", "values": {"barrier_eV": 0.16, "path_crosses_the_crystal": "along c", "hops_calculated_in_DFT": [{"between": "form B and form D", "length_Å": 0.93, "saddle_above_the_lowest_form_eV": 0.11}, {"between": "form C and form D", "length_Å": 1.66, "saddle_above_the_lowest_form_eV": 0.12}, {"between": "form C and form B", "only_turns_in_place": true, "atoms_move_by_Å": [1.11, 0.76], "saddle_above_the_lowest_form_eV": 0.12}, {"between": "form A and form C", "atoms_move_in_step": false, "atoms_move_by_Å": [2.2, 1.11], "saddle_above_the_lowest_form_eV": 0.14}, {"between": "form B and form D", "atoms_move_in_step": false, "atoms_move_by_Å": [1.8, 1.71], "saddle_above_the_lowest_form_eV": 0.16}, {"between": "form C and form B", "atoms_move_by_Å": [1.69, 1.66], "saddle_above_the_lowest_form_eV": 0.17}, {"between": "form C and form D", "atoms_move_by_Å": [2.1, 1.66, 0.93], "saddle_above_the_lowest_form_eV": 0.17}, {"between": "form A and form B", "length_Å": 2.72, "saddle_above_the_lowest_form_eV": 0.18}, {"between": "form A and form B", "atoms_move_by_Å": [2.42, 2.08], "saddle_above_the_lowest_form_eV": 0.18}], "energy_above_the_lowest_form_eV": {"form A": 0.0, "form C": 0.04, "form B": 0.08, "form D": 0.11}, "neighbours_of_the_ion_that_moves_farthest": {"at_the_limiting_saddle": "2 S at 2.14 to 2.26 Å and 1 Cu at 2.34 Å", "nearest_other_atom_there": "S at 2.70 Å", "nearest_S_there_had_they_not_moved": "1.79 to 2.20 Å"}, "size_correction_in_the_barrier_eV": -0.02, "by_the_learned_potential_alone": {"barrier_eV": 0.15, "energies_along_the_limiting_hop_without_size_correction_eV": [0.04, 0.17, 0.17, 0.13, 0.14, 0.19, 0.1], "limiting_hop_bows_by_Å": 0.5}}, "structure": {"cell": {"a": 7.543, "b": 6.406, "c": 6.17}, "sites": [["Cu", "4b", 0.2479, 0.1766, 0], ["Mg", "2a", 0, 0.3439, 0.4897], ["Si", "2a", 0, 0.678, 0.9919], ["S", "2a", 0, 0.3587, 0.889], ["S", "2a", 0, 0.6953, 0.3389], ["S", "4b", 0.2284, 0.8379, 0.8691]], "relaxed_in": "r²SCAN", "starting_structure": "a measured one from the Crystallography Open Database"}, "ground_state": {"method": "r²SCAN", "program": "dft", "energy_above_hull_meV_per_atom": 2, "magnetic_order": "none"}, "notes_on_the_results": {"notes": ["As the potential relaxes it, without DFT, the interstitial can rest in several forms. Form A is at (0.24, 0.50, 0.30), with 3 S at 2.25 to 2.30 Å and 2 Si at 2.64 to 2.91 Å. Form B, which is 0.02 eV higher, is at (0.27, 0.08, 0.70), with 3 S at 2.17 to 2.45 Å and 1 Si at 2.74 Å. Form C, which is 0.04 eV higher, is a pair of Cu atoms 2.41 Å apart, in place of one on a site of Cu. Form D, which is 0.09 eV higher, is a pair of Cu atoms 2.36 Å apart, in place of one on a site of Cu.", "The path passes a resting place that DFT didn't calculate, and that the potential, on a structure that it alone relaxed, puts within 0.13 eV of the lowest form. If DFT had it lower than that form, the barrier would be higher by the difference.", "In the potential, and before any correction for the cell's size, the limiting hop has a resting place on the way, 0.07 eV below the saddle.", "For comparison, r²SCAN by the DFT code puts the limiting saddle 0.17 eV above the same form of the interstitial, with the same correction for the cell's size, where HSE06 has 0.16.", "On the interstitial as r²SCAN had relaxed it, HSE06 found forces of 0.20 eV/Å (rms), and took 1 step, which moved atoms by up to 0.10 Å. On the saddle as r²SCAN had relaxed it, HSE06 found forces of 0.20 eV/Å (rms), and took 1 step, which moved atoms by up to 0.06 Å.", "Of 40 candidate hops, the potential has a finished band for 31. With no correction for the cell's size, it has the limiting hop's top at 0.19 eV. The lowest hops that this calculation left to the potential are one from form A to form D, in which 2 atoms move together, by 2.11 and 0.93 Å, with its top at 0.19 eV; one from form C to form D, in which 3 atoms move, but not in step, by 3.34, 1.11 and 0.93 Å, at 0.27 eV; one from form C to form C, in which 3 atoms move together, by 3.04, 1.11 and 1.11 Å, at 0.27 eV. Those with no finished band include one from form A to form D, in which 2 atoms move, by 3.37 and 0.93 Å, whose roughly relaxed middle lies at 0.20 eV.", "In the supercell the potential has 0.17 eV for the saddle that limits its own easiest path, and on the same structures, with no atom moved, a second potential, PET-OMat, has 0.20 eV."]}, "run_times": {"this_property": ["HSE06 single point, 41 runs: from 21 s (16 atoms, 3×3×3 k-mesh) to 1.7 min (65 atoms, 1 k-point, charged cell) on 16 vCPUs, summing to 43 min.", "r²SCAN single point, 27 runs: from 9 s (16 atoms, 3×3×3 k-mesh) to 55 s (65 atoms, 1 k-point, charged cell) on 4 vCPUs (AMD EPYC), summing to 13 min.", "The learned potential PET-MAD, relaxations and nudged elastic bands for an interstitial's hops, then single points of the smaller cell in PET-OMat (65 atoms, at least 31 paths, minima and saddles relaxed again with 257 atoms): 45 min on 16 vCPUs (AMD EPYC).", "The learned potential PET-MAD, finite-difference Hessian to precondition DFT's steps, 13 runs (65 atoms): 42 to 56 s each on 4 vCPUs, summing to 11 min.", "Together these used 25 vCPU-hours."]}}